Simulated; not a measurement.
{"formula": "Pd8Au2P", "space_group": "Immm", "property": "Mössbauer parameters", "of": {"nucleus": "197Au"}, "method": {"name": "r²SCAN", "program": "dft", "known_error": "Those of linear gold(I) were 11 to 38% too small, and those of square-planar gold(III) up to 1.9 mm/s off, most of all where the measured one is near zero."}, "notes": ["Spin–orbit coupling is left out, which can move the gradients at and beside Au. In our tests it moved some heavy elements' by next to nothing, and Bi's in Bi₂Se₃ by over half."], "values": {"sites": {"Au": {"isomer_shift_mm_per_s": null, "quadrupole_splitting_mm_per_s": 0.17, "Vzz_1e21_V_per_m2": 1.44, "asymmetry": 0.76, "Vzz_axis": "along c"}}}, "structure": {"cell": {"a": 4.578, "b": 5.654, "c": 13.239}, "sites": [["Pd", "4g", 0, 0.2449, 0], ["Pd", "4i", 0, 0, 0.187], ["Pd", "8l", 0, 0.245, 0.3718], ["Au", "4j", 0.5, 0, 0.3142], ["P", "2b", 0, 0.5, 0.5]], "relaxed_in": "r²SCAN", "starting_structure": "a calculated one from the Alexandria database"}, "ground_state": {"method": "r²SCAN", "program": "dft", "energy_above_hull_meV_per_atom": 45, "magnetic_order": "none"}, "notes_on_the_results": {"notes": ["The parameters are for atoms at rest. Velocities are for the γ ray of 77.3 keV. The splitting has the sign of eQVzz, for the ground level's tabulated quadrupole moment Q of +547 mb (Stone, IAEA, INDC(NDS)-0833, 2021).", "At Au the isomer shift comes out as +1.25 mm/s.", "At Au, a coarser mesh of k-points changes the quadrupole splitting by 0.02 mm/s.", "By Löwdin's projections in the DFT code, Au's d orbitals hold 9.72 electrons, and dxy + dx²−y² − (dxz + dyz)/2 − dz² is −0.01, with z along the axis of Vzz. These counts move charge from anions to cations, so they compare only between sites with like neighbours, and to about 0.03 electron. A positive imbalance makes Vzz more positive, but uneven p orbitals, which aren't counted, often outweigh it.", "The isomer shift is against a source in Pt, from the density at the nucleus by a straight line that is fitted to the measured shifts of 12 sites. It misses those by nearly a fifth of their range, so the shift isn't given as a value."]}, "run_times": {"this_property": ["r²SCAN single point with electric field gradients (11 atoms, 1,125 k-points): 4.2 min on 4 vCPUs (Intel Xeon).", "r²SCAN single point with electric field gradients on a coarser k-mesh as a check (11 atoms, 540 k-points): 60 s on 4 vCPUs (Intel Xeon).", "r²SCAN single point (11 atoms, 540 k-points): 94 s on 4 vCPUs (Intel Xeon).", "Together these used 27 vCPU-minutes."]}}